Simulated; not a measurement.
{"formula": "Co22B6Sb", "space_group": "Fm-3m", "property": "electric field gradients and quadrupole couplings", "method": {"name": "r²SCAN", "program": "dft", "known_error": "In our tests on 74 crystals, none a known magnet or with a U, 83 quadrupole couplings lay typically 10% from the measured ones, but small ones can be far off, and in four salts with nearly degenerate d orbitals Fe's Mössbauer splittings were mostly 1.6 to 3 times too large."}, "notes": ["The gradients are for atoms at rest. Vzz is the tensor's principal value of largest size. A coupling is the size of eQVzz/h, for the isotope's tabulated quadrupole moment Q (Stone, IAEA, INDC(NDS)-0833, 2021). A site's number counts its element's sites in the structure's order.", "Spin–orbit coupling is left out, which can move the gradients at and beside Sb. In our tests it moved some heavy elements' by next to nothing, and Bi's in Bi₂Se₃ by over half.", "The gradients are those of the magnetic state, whose order, uneven filling of the orbitals or slight distortion can give a site a gradient or an asymmetry that the structure's symmetry forbids. Where it makes a site's atoms differ, the largest is given. An NQR line leaves out the hyperfine field of that order, which would split it.", "The remaining notes are on the crystal's structure and ground state.", "r²SCAN puts the magnetic metals Cr, Fe and Co too low in energy beside many of their compounds, so one that has been made can seem unstable, most of all where that element is among its competing phases.", "r²SCAN can give a metal moments that are too large, or that the real one lacks, and can choose the wrong order."], "caution": "Some of these results are doubtful; see the notes after them.", "structure": {"cell": {"a": 10.471}, "sites": [["Co", "8c", 0.25, 0.25, 0.25], ["Co", "32f", 0.3801, 0.3801, 0.3801], ["Co", "48h", 0, 0.1736, 0.1736], ["B", "24e", 0.279, 0, 0], ["Sb", "4a", 0, 0, 0]], "relaxed_in": "r²SCAN", "starting_structure": "a calculated one from the Materials Project"}, "values": {"sites": {"Co1": {"Vzz_1e21_V_per_m2": 0.0}, "Co2": {"Vzz_1e21_V_per_m2": 2.43, "asymmetry": 0.0, "isotope": "59Co", "quadrupole_coupling_size_MHz": 24.7, "highest_NQR_line_MHz": 5.29}, "Co3": {"Vzz_1e21_V_per_m2": 6.22, "asymmetry": 0.25, "isotope": "59Co", "quadrupole_coupling_size_MHz": 63.2, "highest_NQR_line_MHz": 13.5}, "B": {"Vzz_1e21_V_per_m2": 0.59, "asymmetry": 0.0, "Vzz_axis": "along ⟨100⟩", "isotope": "11B", "quadrupole_coupling_size_MHz": 0.576, "highest_NQR_line_MHz": 0.288}, "Sb": {"Vzz_1e21_V_per_m2": 0.0}}}, "ground_state": {"method": "r²SCAN", "program": "dft", "energy_above_hull_meV_per_atom": 88, "magnetic_order": "ferromagnetic"}, "notes_on_the_results": {"notes": ["Among the atoms of B, Vzz lies along 3 different directions.", "By Löwdin's projections, B's p orbital along the axis of Vzz holds 0.91 electrons, and the two across it 1.03 each on average. These counts move charge from anions to cations, so they compare only between sites with like neighbours, and to about 0.03 electron. In our tests an imbalance of under 0.2 electron followed the gradient poorly.", "At Co2 and Co3, a coarser mesh of k-points may change the gradient by up to a quarter, or by 0.04 × 10²¹ V/m² where it is small."]}, "run_times": {"this_property": ["r²SCAN single point with electric field gradients, 2 runs (29 atoms, spin-polarised): 35 s (6×6×6 k-mesh) and 39 s (7×7×7 k-mesh) on 16 vCPUs (AMD EPYC).", "r²SCAN single point (29 atoms, 7×7×7 k-mesh, spin-polarised): 50 s on 16 vCPUs (AMD EPYC).", "Together these used 33 vCPU-minutes."]}}